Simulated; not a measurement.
{"material": "amorphous SiO₂/largely crystalline HfO₂ with an oxide layer of 75% Ti and 25% Ho", "family": "dipole layers between amorphous silica and largely crystalline hafnia", "design": {"dopant": "Ho", "codopant": "Ti", "share": 75}, "added_cations_1e14_per_cm2": {"Ho": 1.81, "Ti": 5.44}, "method": "Learned potentials made this structure. NEP89 quenched the two films, and PET-MAD relaxed them, and then, with every mass set to 25 u, melted the middle of the stack at 5000 K, held it at 3200 K for 4.5 ps, cooled it to 1400 K in 9 ps and then to 100 K, and relaxed it. r²SCAN in our DFT code at 500 eV (PAW, Γ point, dipole correction) then relaxed it for up to 12 steps, towards 0.12 eV/Å. Atoms tagged 0 stayed where the potentials put them, and those tagged 2 moved as one body. The undoped stacks' and crystalline oxides' values were calculated beforehand in our DFT code, with the same PAW files. A threshold shift is the vacuum step of a blank, which is the same stack with a layer of HfO₂, less this stack's. The learned potential is poor for open 4f shells, so it melted Y in place of Ho, and only the DFT relaxation tells the two apart. There Ho is trivalent, with its 4f electrons held in the core, so their levels are left out of the gap.", "check_against_measurements": "This method missed its check: for six elements, differences between mean shifts were 0.32 V off, where 0.25 was allowed and predicting no change gives 0.44. That supports a large change's direction, and not its size. The other quantities are unchecked. No measured shift was compared for Ho. Measured with Ti alone, in other stacks: about +0.25 V for 1 nm of its oxide (Maeng et al., Applied Physics Letters 96, 082905, 2010).", "limits": "There is no silicon channel, gate metal or fixed charge, and the layer was put at the interface by hand. The potentials have no explicit long-range electrostatics. PET-MAD's energies favour large dipoles more than r²SCAN's do, so it probably exaggerates differences between layers. The slab's free faces can set its gap. The melt's height is fixed by an assumed volume for each oxide, which the added thickness mostly repeats.", "note": "This is one small glass. Its step scatters from glass to glass by 0.6 to 1.2 V, depending on the layer, so only the mean of many is a prediction. A state's shares are as our DFT code divides it among the atoms, and another division would give other shares.", "caution": "Some of these results are doubtful; see the notes after them.", "zero_of_the_shifts": "The blank only adds HfO₂ to HfO₂, which should shift nothing, yet its vacuum step lies 0.26 ± 0.05 V from that of the stack with no layer, for an unknown cause. So the zero of these shifts is unsure by about that much, and those from the blank were mostly more negative than the measured ones. This layer's mean shift is negative from the blank and positive from the stack with no layer, so the calculation doesn't show which way it moves a threshold.", "threshold_shift_of_all_cells_V": {"mean": -0.212, "standard_error": 0.063, "cells": 127, "mean_from_the_stack_with_no_layer": 0.057}, "r2SCAN": {"vacuum_step_hafnia_less_silica_eV": -1.687, "slab_gap_eV": 3.652, "highest_filled_state_shares": {"O": 0.95, "Si": 0.0, "Hf": 0.04, "Ti": 0.0, "Ho": 0.0}, "lowest_empty_state_shares": {"O": 0.18, "Si": 0.0, "Hf": 0.01, "Ti": 0.81, "Ho": 0.0}, "threshold_shift_V": -0.008, "largest_force_left_eV_per_angstrom": 0.101, "dopants": {"Ho": {"effective_coordination_number": 5.04, "oxygen_bond_angstrom": 2.254, "share_of_its_oxygens_on_Si": 0.22, "share_of_its_oxygens_on_Hf": 0.67}, "Ti": {"effective_coordination_number": 4.17, "oxygen_bond_angstrom": 1.858, "share_of_its_oxygens_on_Si": 0.41, "share_of_its_oxygens_on_Hf": 0.32}}, "Si_O_Si_bridges": 42, "oxygens_on_one_Si": 12, "O_O_bonds": 0}, "structure_from_the_learned_potentials": {"cell_angstrom": [10.5, 10.5, 29.0], "elements": "O O O O O Si Si O O O O O O O Si O O Si O O O Si Si Si Si O O Si O O O Si O Si O O O O O O O Si O O O Si O Si O O Si Si O O Si O Si O O Si Si O O O Si O Si O O Si O Si O O O O Hf Hf O Hf Hf O O O O O O O O Hf O O Hf Hf O Hf O Hf Hf O O O Hf O Hf Hf O Hf O Hf O O O O Hf O Hf Hf O Hf O Hf O Hf O O O O O O O O O O O O O O O Hf Hf Hf O O Ti O Ho Ti O O O O O O O O O O Ho Ti O Ti O O Ti O Ti", "tags": "00010000110000011110000101110100111110010010011010111110110100111001111021121221221111122221212221111121122211212212122211121112221211222121211211111111111111111111111", "positions_angstrom": [[8.595, 2.858, 5.156], [7.49, 2.323, 7.466], [4.572, 2.184, 7.75], [1.704, 5.879, 16.461], [8.938, 7.068, 8.407], [7.246, 3.088, 6.057], [4.482, 1.883, 6.161], [7.182, 4.684, 6.34], [7.096, 3.294, 11.616], [2.85, 1.411, 9.29], [0.291, 10.341, 7.82], [3.583, 8.041, 5.704], [9.866, 8.601, 6.114], [5.073, 6.066, 6.268], [10.054, 2.414, 5.758], [9.508, 3.862, 12.041], [1.329, 5.224, 12.262], [3.89, 2.697, 9.131], [9.826, 9.413, 10.183], [5.875, 2.416, 5.477], [7.478, 7.368, 6.306], [3.532, 6.531, 6.308], [8.811, 2.454, 8.388], [4.858, 10.272, 11.686], [6.568, 6.095, 6.843], [8.762, 3.624, 9.458], [2.029, 9.635, 10.196], [0.631, 9.614, 15.115], [2.935, 6.519, 7.829], [3.379, 4.238, 9.532], [10.207, 0.818, 5.42], [3.209, 9.513, 6.292], [9.226, 6.144, 16.667], [9.916, 8.755, 11.646], [0.716, 9.393, 12.437], [4.742, 9.715, 16.609], [8.991, 1.136, 9.292], [2.65, 5.409, 5.494], [6.499, 6.269, 8.464], [4.597, 3.692, 12.42], [4.184, 0.282, 5.916], [2.167, 3.931, 6.035], [1.267, 5.915, 9.738], [8.343, 9.506, 7.933], [10.048, 2.59, 7.368], [7.715, 6.703, 9.46], [5.197, 2.597, 10.054], [9.527, 10.202, 8.83], [8.032, 5.623, 10.605], [0.786, 3.398, 5.332], [1.488, 4.413, 15.762], [2.178, 9.138, 11.727], [10.277, 7.187, 11.429], [5.943, 9.232, 12.208], [1.207, 6.458, 11.272], [2.064, 4.099, 7.67], [3.17, 10.284, 9.259], [3.428, 9.896, 12.41], [1.741, 9.798, 5.696], [8.337, 4.078, 10.95], [8.673, 8.107, 7.138], [3.147, 9.31, 7.894], [2.385, 7.52, 11.639], [8.523, 8.835, 12.436], [7.106, 8.169, 11.939], [3.262, 2.797, 5.631], [2.335, 5.307, 8.74], [7.239, 7.979, 10.327], [4.591, 10.126, 10.073], [5.592, 2.73, 11.593], [9.938, 1.09, 18.243], [0.245, 10.005, 6.23], [3.932, 2.74, 23.777], [5.027, 2.716, 20.204], [7.39, 4.433, 17.905], [1.49, 2.739, 23.838], [8.613, 0.949, 19.756], [2.639, 4.489, 23.412], [9.139, 7.988, 21.824], [0.928, 9.737, 18.633], [0.051, 6.238, 22.314], [9.18, 9.744, 23.774], [5.024, 6.273, 20.206], [1.889, 4.524, 18.609], [4.794, 7.565, 18.014], [5.03, 9.768, 19.74], [2.49, 4.441, 14.483], [9.179, 2.743, 23.776], [6.738, 2.741, 23.831], [2.638, 0.988, 23.411], [6.419, 0.991, 22.013], [8.688, 2.445, 16.157], [7.885, 4.49, 23.405], [3.501, 4.533, 19.782], [1.49, 9.737, 23.836], [0.053, 2.74, 22.308], [9.142, 0.997, 21.82], [0.996, 2.722, 18.552], [3.619, 1.012, 19.688], [7.669, 2.792, 19.917], [2.479, 6.412, 19.879], [2.498, 2.687, 20.024], [2.638, 7.987, 23.414], [7.055, 1.012, 18.265], [1.01, 6.337, 18.374], [5.301, 6.241, 22.304], [6.415, 4.491, 22.014], [7.886, 7.99, 23.406], [7.689, 6.146, 19.907], [6.11, 2.8, 18.503], [3.891, 0.991, 21.826], [0.588, 10.197, 16.671], [6.739, 6.241, 23.829], [3.932, 9.743, 23.783], [8.76, 7.931, 19.716], [3.89, 7.995, 21.827], [3.649, 8.048, 19.667], [7.888, 0.991, 23.403], [1.167, 0.99, 22.022], [0.054, 9.738, 22.307], [10.236, 6.178, 20.053], [8.884, 4.426, 19.666], [4.852, 4.529, 18.266], [5.301, 2.74, 22.305], [10.278, 8.237, 15.16], [2.088, 0.928, 18.265], [10.234, 2.789, 20.21], [1.165, 4.491, 22.026], [1.492, 6.238, 23.844], [3.934, 6.241, 23.78], [10.18, 9.754, 20.208], [6.74, 9.741, 23.832], [7.687, 9.63, 19.771], [10.095, 8.084, 18.188], [9.136, 4.496, 21.821], [3.888, 4.495, 21.824], [9.18, 6.24, 23.785], [1.668, 2.983, 16.544], [1.167, 7.985, 22.025], [6.293, 9.631, 17.946], [5.3, 9.742, 22.308], [6.181, 6.13, 18.526], [4.901, 6.516, 15.126], [6.417, 7.992, 22.015], [8.865, 7.875, 16.31], [4.531, 1.616, 17.934], [3.215, 0.834, 16.245], [3.251, 3.097, 13.511], [10.154, 0.359, 14.642], [7.457, 4.797, 15.078], [1.576, 2.545, 12.859], [2.168, 8.116, 18.019], [8.184, 9.862, 16.626], [7.458, 7.628, 15.226], [10.488, 4.307, 14.993], [6.722, 6.804, 12.701], [7.379, 7.808, 17.996], [3.902, 1.953, 14.623], [3.522, 7.827, 16.103], [0.454, 3.912, 13.115], [2.249, 9.429, 15.009], [6.521, 6.309, 14.455], [5.381, 1.22, 12.17], [2.483, 9.715, 20.014], [9.342, 0.749, 16.311], [10.004, 4.167, 18.004], [8.731, 4.336, 16.255]]}, "structure_after_r2SCAN": {"cell_angstrom": [10.5, 10.5, 29.0], "elements": "O O O O O Si Si O O O O O O O Si O O Si O O O Si Si Si Si O O Si O O O Si O Si O O O O O O O Si O O O Si O Si O O Si Si O O Si O Si O O Si Si O O O Si O Si O O Si O Si O O O O Hf Hf O Hf Hf O O O O O O O O Hf O O Hf Hf O Hf O Hf Hf O O O Hf O Hf Hf O Hf O Hf O O O O Hf O Hf Hf O Hf O Hf O Hf O O O O O O O O O O O O O O O Hf Hf Hf O O Ti O Ho Ti O O O O O O O O O O Ho Ti O Ti O O Ti O Ti", "tags": "00010000110000011110000101110100111110010010011010111110110100111001111021121221221111122221212221111121122211212212122211121112221211222121211211111111111111111111111", "positions_angstrom": [[8.595, 2.858, 5.156], [7.49, 2.323, 7.466], [4.572, 2.184, 7.75], [1.744, 5.874, 16.619], [8.938, 7.068, 8.407], [7.246, 3.088, 6.057], [4.482, 1.883, 6.161], [7.182, 4.684, 6.34], [7.154, 3.24, 11.608], [2.866, 1.41, 9.303], [0.291, 10.341, 7.82], [3.583, 8.041, 5.704], [9.866, 8.601, 6.114], [5.073, 6.066, 6.268], [10.054, 2.414, 5.758], [9.552, 3.91, 12.066], [1.371, 5.312, 12.405], [3.903, 2.698, 9.139], [9.812, 9.399, 10.177], [5.875, 2.416, 5.477], [7.478, 7.368, 6.306], [3.532, 6.531, 6.308], [8.811, 2.454, 8.388], [4.864, 10.242, 11.684], [6.568, 6.095, 6.843], [8.82, 3.617, 9.469], [2.02, 9.651, 10.187], [0.698, 9.643, 15.288], [2.935, 6.519, 7.829], [3.399, 4.244, 9.511], [10.207, 0.818, 5.42], [3.209, 9.513, 6.292], [9.317, 6.172, 16.845], [9.911, 8.773, 11.651], [0.7, 9.444, 12.431], [4.762, 9.766, 16.78], [8.978, 1.13, 9.285], [2.65, 5.409, 5.494], [6.499, 6.269, 8.464], [4.677, 3.619, 12.518], [4.184, 0.282, 5.916], [2.167, 3.931, 6.035], [1.324, 5.899, 9.814], [8.343, 9.506, 7.933], [10.048, 2.59, 7.368], [7.716, 6.693, 9.467], [5.189, 2.61, 10.09], [9.527, 10.202, 8.83], [8.032, 5.602, 10.606], [0.786, 3.398, 5.332], [1.552, 4.428, 15.875], [2.16, 9.191, 11.727], [10.294, 7.204, 11.46], [5.875, 9.136, 12.238], [1.236, 6.491, 11.332], [2.064, 4.099, 7.67], [3.177, 10.281, 9.259], [3.404, 9.973, 12.397], [1.741, 9.798, 5.696], [8.377, 4.067, 10.957], [8.673, 8.107, 7.138], [3.147, 9.31, 7.894], [2.396, 7.575, 11.684], [8.514, 8.858, 12.441], [7.109, 8.143, 11.978], [3.262, 2.797, 5.631], [2.335, 5.307, 8.74], [7.225, 7.943, 10.365], [4.595, 10.099, 10.074], [5.641, 2.69, 11.617], [9.956, 1.107, 18.39], [0.245, 10.005, 6.23], [3.894, 2.773, 23.926], [5.016, 2.737, 20.352], [7.398, 4.479, 18.047], [1.452, 2.772, 23.986], [8.618, 1.0, 19.897], [2.601, 4.522, 23.561], [9.102, 8.021, 21.972], [0.939, 9.779, 18.791], [0.013, 6.271, 22.462], [9.142, 9.777, 23.922], [5.002, 6.312, 20.349], [1.851, 4.565, 18.795], [4.805, 7.609, 18.168], [5.029, 9.813, 19.896], [2.607, 4.451, 14.638], [9.142, 2.776, 23.925], [6.7, 2.774, 23.979], [2.6, 1.021, 23.56], [6.381, 1.024, 22.161], [8.76, 2.487, 16.3], [7.847, 4.523, 23.553], [3.475, 4.573, 19.932], [1.452, 9.77, 23.985], [0.015, 2.773, 22.456], [9.104, 1.03, 21.968], [1.0, 2.747, 18.692], [3.626, 1.046, 19.834], [7.652, 2.837, 20.07], [2.459, 6.466, 20.011], [2.49, 2.716, 20.163], [2.601, 8.02, 23.562], [7.074, 1.062, 18.407], [1.015, 6.386, 18.485], [5.263, 6.274, 22.452], [6.377, 4.524, 22.162], [7.848, 8.023, 23.554], [7.666, 6.187, 20.058], [6.108, 2.843, 18.664], [3.854, 1.024, 21.974], [0.649, 10.27, 16.819], [6.701, 6.274, 23.978], [3.894, 9.776, 23.932], [8.757, 7.964, 19.861], [3.852, 8.028, 21.975], [3.642, 8.087, 19.814], [7.85, 1.024, 23.552], [1.129, 1.023, 22.17], [0.016, 9.771, 22.455], [10.216, 6.212, 20.177], [8.876, 4.467, 19.811], [4.844, 4.563, 18.432], [5.263, 2.773, 22.453], [10.357, 8.263, 15.355], [2.111, 0.957, 18.416], [10.212, 2.808, 20.352], [1.127, 4.524, 22.175], [1.454, 6.271, 23.993], [3.897, 6.274, 23.929], [10.166, 9.795, 20.358], [6.702, 9.774, 23.98], [7.681, 9.667, 19.904], [10.106, 8.143, 18.341], [9.099, 4.53, 21.97], [3.85, 4.528, 21.972], [9.142, 6.273, 23.933], [1.696, 3.015, 16.697], [1.129, 8.018, 22.173], [6.335, 9.675, 18.111], [5.263, 9.774, 22.456], [6.173, 6.165, 18.675], [4.996, 6.6, 15.317], [6.379, 8.025, 22.163], [8.916, 7.903, 16.48], [4.54, 1.66, 18.069], [3.243, 0.865, 16.411], [3.296, 3.099, 13.62], [10.209, 0.364, 14.777], [7.5, 4.852, 15.252], [1.603, 2.622, 12.951], [2.193, 8.171, 18.146], [8.236, 9.897, 16.789], [7.547, 7.675, 15.347], [10.56, 4.342, 15.096], [6.807, 6.799, 12.822], [7.402, 7.837, 18.131], [3.885, 1.915, 14.726], [3.604, 7.906, 16.271], [0.467, 3.975, 13.189], [2.315, 9.476, 15.17], [6.591, 6.358, 14.595], [5.483, 1.159, 12.15], [2.474, 9.749, 20.177], [9.389, 0.78, 16.435], [9.984, 4.16, 18.15], [8.779, 4.369, 16.423]]}, "notes_on_the_results": {"known_limit": "Where our DFT code holds a lanthanide's 4f shell in the core, it uses pslibrary's PAW files with an added f projector. That projector was set by agreement with VASP, so a repeat in VASP isn't wholly independent. "}, "run_times": ["melt and quench of 2 cells with the learned potential PET-MAD, 64 runs (167 atoms): 1,998 to 6,622 s each on 4 vCPUs (AMD EPYC, Intel Xeon).", "r²SCAN relaxation in our DFT code, 128 runs (167 atoms): 124 to 1,223 s each on 16 vCPUs (AMD EPYC, Intel Xeon).", "HSE06 single point in our DFT code, 4 runs (167 atoms): 518 to 1,206 s each on 16 vCPUs (AMD EPYC, Intel Xeon)."]}